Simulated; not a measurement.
{"formula": "SiC", "crystal": "4H-SiC", "space_group": "P6_3mc", "property": "how much a point defect lowers the lattice thermal conductivity", "of": {"defect": "Sr on C's site", "site": "2a (0, 0, 0.1874)", "charge": 3, "unpaired_electrons": 1, "masses_amu": {"Sr": 87.6, "C": 12.0}, "1e20_per_cm3_as_percent_of_the_atoms": 0.1}, "method": {"programs": "VASP 6.6.1, with our own scripts for the relaxations and force constants", "steps": ["The defect's spin and starting structure were taken from a separate search of ours in VASP, among several structures. By that search's energies in r²SCAN, set against HSE06's band edges, this is its stable charge for Fermi levels from 0.6 to 1.64 eV above the valence-band top, in a gap of 3.14 eV.", "The aim was to relax it in r²SCAN in supercells of 72 and 256 sites, and in HSE06 and PBEsol in 72, in a uniform background charge, and to take its force constants from moving the nearby atoms by ±0.02 Å, for its scattering of phonons. The runs have a cutoff of 420 eV and one k-point, away from Γ, but for r²SCAN's relaxation in the small supercell, which has 3 symmetric ones."], "sites_in_the_supercells": {"small": 72, "large": 256}}, "no_result": "No steady minimum was found in r²SCAN, in the small supercell. The last of the 3 structures whose force constants were calculated had another state of the electrons when it was calculated again from fresh orbitals.", "structure": {"host": {"cell_in_Å": {"r²SCAN": {"a": 3.076, "c": 10.071}, "HSE06": {"a": 3.069, "c": 10.048}, "PBEsol": {"a": 3.079, "c": 10.08}}, "sites_in_r²SCAN": [["Si", "2a", 0.0, 0.0, 0.0], ["Si", "2b", 0.3333, 0.6667, 0.25], ["C", "2a", 0.0, 0.0, 0.1874], ["C", "2b", 0.3333, 0.6667, 0.4381]], "starting_structure": "a calculated one from the Alexandria database"}}, "notes": ["VASP prints its BRMIX warning once in a charged cell's first, rough run, since that starts from neutral atoms' density. That one is harmless."], "run_times": ["r²SCAN relaxation in VASP, 2 runs (72 atoms): 451 to 894 s each on 32 vCPUs (AMD EPYC).", "r²SCAN relaxation in VASP, 2 runs (72 atoms): 300 to 344 s each on 16 vCPUs (AMD EPYC, Intel Xeon).", "r²SCAN force constants in VASP, 3 runs (72 atoms): 2,701 to 7,419 s each on 16 vCPUs (AMD EPYC, Intel Xeon)."]}